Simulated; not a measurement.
{"formula": "YCo9Si2", "space_group": "I4_1/amd", "property": "Bader charges", "method": {"name": "r²SCAN, with Bader's analysis of the density", "program": "our DFT code", "known_error": "In our tests on over 100 crystals, our DFT code's and VASP's mean charges of an element differed by 0.01 e in the median, and by about 0.3 e at most, in perchlorates, where our DFT code's match a calculation with all the electrons."}, "notes": ["Sites are numbered by element in the order of the structure's list, and are given only where an element's atoms differ by 0.05 e or more.", "A Bader charge is not an oxidation state: in a salt it's usually smaller, and in an alloy it also counts how the atoms share the space.", "Our own script averages the atoms' charges, and gives any maximum of the density on a bond between two like atoms of a non-metal or metalloid to those atoms.", "Electrons between the atoms, as in an electride, count as an atom's unless the density has a maximum there.", "The remaining notes are on the crystal's structure and ground state.", "r²SCAN puts the magnetic metals Cr, Fe and Co too low in energy beside many of their compounds, so one that has been made can seem unstable, most of all where that element is among its competing phases.", "r²SCAN can give a metal moments that are too large, or that the real one lacks, and can choose the wrong order."], "structure": {"origin_choice": 2, "cell": {"a": 9.53, "c": 6.457}, "sites": [["Y", "4a", 0, 0.75, 0.125], ["Co", "4b", 0, 0.25, 0.375], ["Co", "32i", 0.1217, 0.0419, 0.1905], ["Si", "8d", 0, 0, 0.5]], "relaxed_in": "r²SCAN", "starting_structure": "a calculated one from the Materials Project"}, "values": {"mean_charges_e": {"Y": 1.77, "Co": -0.23, "Si": 0.15}, "charges_of_unlike_sites_e": {"Co1": -0.02, "Co2": -0.25}, "mean_basin_volumes_Å3": {"Y": 14.0, "Co": 12.2, "Si": 11.6}}, "ground_state": {"method": "r²SCAN", "program": "our DFT code", "energy_above_hull_meV_per_atom": 96, "magnetic_order": "ferromagnetic"}, "run_times": {"this_property": ["Our DFT code, r²SCAN single point with Bader charges (24 atoms, 320 k-points, spin-polarised): 88 s on 16 vCPUs (AMD EPYC)."]}}